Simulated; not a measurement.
{"formula": "BaLaBS4", "space_group": "P2_1/m", "property": "large polarons", "method": {"name": "r²SCAN, by Fröhlich's model and Feynman's solution of it, from the band masses, the Born charges and the vibrations at Γ", "program": "dft", "known_error": "In our tests on six simple semiconductors and halides, the electrons' coupling lay within 20% of the value that follows from measurements in five (listed by Devreese, arXiv:cond-mat/0004497) and was half of it in CuCl (whose measured phonon we took from memory), and holes, edges of d or f bands and compounds of Pb, Bi or Po weren't tested."}, "notes": ["Masses are in electron masses, at the polar phonons' energy from each band edge, and α is the Fröhlich coupling. The model leaves out short-range forces, which can trap a carrier whatever its α.", "Here k is in the reciprocal vectors of the cell that is given.", "The remaining notes are on the crystal's structure and ground state.", "The gap in r²SCAN is typically 20 to 30% too narrow, by our tests."], "caution": "Some of these results are doubtful; see the notes after them.", "structure": {"cell": {"a": 6.136, "b": 6.484, "c": 8.634, "beta": 108.96}, "sites": [["Ba", "2e", 0.2011, 0.25, 0.4206], ["La", "2e", 0.281, 0.25, 0.9552], ["B", "2e", 0.6961, 0.25, 0.7986], ["S", "2e", 0.8564, 0.25, 0.0383], ["S", "2e", 0.8943, 0.25, 0.6622], ["S", "4f", 0.4991, 0.509, 0.2482]], "relaxed_in": "r²SCAN", "starting_structure": "a calculated one from the Alexandria database"}, "values": {"electron_frohlich_coupling": 3.09, "electron_polaron_binding_meV": 77, "electron_polaron_mass_m_e": 1.8, "hole_frohlich_coupling": 3.39, "hole_polaron_binding_meV": 89, "hole_polaron_mass_m_e": null, "mean_longitudinal_polar_phonon_meV": 24}, "ground_state": {"method": "r²SCAN", "program": "dft", "energy_above_hull_meV_per_atom": 0, "magnetic_order": "none"}, "notes_on_the_results": {"notes": ["ε∞ is 5.49 and ε₀ is 21.4, and 1/ε∞ − 1/ε₀, as a mean over directions, is 0.131. The longitudinal polar modes that screen most lie between 9 and 71 meV. One mean stands for them only roughly.", "Electrons, at a point near k = (0.33, 0, 0.02): the conductivity mass is 0.89, and α uses ⟨√m⟩² = 0.90. Summed over the polar modes, α is 3.09, and with a mean phonon of 24 meV the length √(ħ/2mω) is 13.3 Å. The polaron is bound by 77.0 meV, and its mass is 1.8. At 0.18 Å⁻¹ from this edge the band is still within 0.03 eV of it, where even the heaviest fitted mass would put it 0.10 eV away. So the band is flatter along that way than the model takes it to be, or has another valley there, and these carriers' values are rough.", "Holes, at Γ: the conductivity mass is 0.77, and α uses ⟨√m⟩² = 1.2. Summed over the polar modes, α is 3.39, and with a mean phonon of 25 meV the length √(ħ/2mω) is 11.1 Å. The polaron is bound by 88.9 meV, and its mass is 4.9. With the band's anisotropy, the coupling is taken to add to the polaron's mass as α = 5.90 would in a round band. By direction and band, the masses run from about 0.28 to 4.7 or more, so one mass stands for them only roughly. The polaron's mass counts as no value, since at so strong a coupling it rises steeply with any error in α, and the carrier may trap itself."]}, "run_times": {"this_property": ["r²SCAN DFPT Γ-point phonons, permittivity and Born charges with their ground state (14 atoms, 54 k-points, further k-points of its own for the field's response): 42 s on 16 vCPUs (AMD EPYC).", "r²SCAN DFPT Γ-point phonons with their ground state (14 atoms, 200 k-points): 66 s on 16 vCPUs (AMD EPYC).", "r²SCAN single point with band energies, 2 runs (14 atoms, 30 k-points): 13 s (bands at 105 k-points) and 17 s (bands at 197 k-points) on 16 vCPUs (AMD EPYC).", "r²SCAN single point with band energies (14 atoms, 30 k-points, bands at 1 k-point): 8 s on 4 vCPUs (AMD EPYC).", "Together these used 37 vCPU-minutes."]}}